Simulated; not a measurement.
{"material": "amorphous GaScO₃ on InAs", "family": "amorphous insulators on silicon, germanium and other cubic channels", "design": {"channel": "InAs", "host": "Sc", "guest": "Ga", "share": 0.5, "nitrogen": 0}, "what": "one periodic stack of amorphous GaScO₃ and InAs(001), with two interfaces", "formula": "Ga34In48Sc34As40O114", "method": "A stack is periodic, with two abrupt interfaces on InAs(001), and has no native oxide, interlayer, hydrogen or fixed charge. Both of the channel's faces end in In. The insulator has just enough extra anions to take the electrons of the faces' cut bonds. The insulator was melted and quenched between the faces by the learned potential PET-MAD, with every mass set to 25 u, under restraints that keep the channel whole, its back bonds free of anions, the anions apart and the film unpolarised. Then r²SCAN relaxed it for up to about eight steps at one k-point, with the channel's inner planes held, and lined up the two sides by the potentials at their atoms. The insulator's edges are medians over 6 cells of the glass alone, which PET-MAD quenched and r²SCAN relaxed. They are from PBE0 with 1/ε∞ of exact exchange, in one snapshot of PET-MAD's zero-point and 300 K vibrations. The channel's edges are HSE06's at r²SCAN's lattice, with the valence edge raised as spin–orbit coupling raises r²SCAN's. The code is our DFT code, but for the channel's lattice and spin–orbit shift and the glass's ε∞, which are VASP's.", "check_against_measurements": {"summary": "This method failed its check, against internal photoemission from one group on 12 channels and photoemission from seven groups on silicon. Between channels, a change in the insulator's conduction edge over the channel's valence edge was 0.68 eV off (root mean square), where 0.5 was allowed and predicting no change gives 0.70. A change of insulator was 0.69 eV off for electrons, against 0.64, and 0.87 for holes, against 0.92. Without silica, both were about twice as far off as predicting no change. Against internal photoemission, the conduction edges of insulators other than silica lay 0.5 eV too low on silicon, on average, and 0.5 eV too high on germanium. Barriers for holes were 0.7 eV too high on average, and Al₂O₃'s and HfO₂'s on silicon 0.9 to 2.3 eV too high. Nine of the alloy channels weren't compared, SiGe among them. The channel's gap, which the barrier for electrons subtracts, is unchecked, as are the density, the permittivity and the bonds.", "properties": {}}, "caveats": ["The potential feels no long-range field, and it sets where the ions near the interface end up, and so the interface's dipole. Melting eight pairs again in r²SCAN moved their mean barriers by up to 0.7 eV, and the standard errors leave that out.", "A stack has a gap if r²SCAN gives it over 0.3 eV at its one k-point. The others are averaged in, and the mean is unsound if they are the majority.", "By our own rule, a cell is partly crystallised if its cations' strongest Bragg peak is over half a perfect crystal's. Glassy ones have 0.15 to 0.4 of it, and some lie between.", "The hybrid's gaps of these glasses can miss those of real films by about 2 eV either way. Silica's is 9.9 eV against a measured 8.9 (Afanas'ev and Stesmans, 2000)."], "this_stack": {"electron_barrier_ev": 2.322, "hole_barrier_ev": 2.871, "r2scan_gap_at_one_k_point_ev": 1.228}, "mean_of_all_stacks": {"electron_barrier_ev": 2.528, "hole_barrier_ev": 2.666, "percent_with_a_gap": 100.0}, "partly_crystallised": false, "strongest_bragg_peak_of_the_cations": 0.252, "mean_atom_of_the_channel_faces": {"bonds_to_insulator_anions": 2.375, "bonds_to_insulator_cations": 0.562, "bonds_along_the_face": 0.0, "share_with_under_four_bonds": 0.0}, "largest_force_left_ev_angstrom": 0.119, "quench_ps": 13.8, "structure_from_learned_potential": {"lattice_angstrom": [[12.219, 0.0, 0.0], [0.0, 12.219, 0.0], [0.0, 0.0, 32.92]], "sites_fractional": [["In", 0.0433, 0.0191, 0.4764], ["In", 0.2472, 0.2573, 0.4588], ["In", 0.0195, 0.5183, 0.4653], ["In", 0.248, 0.7271, 0.4596], ["In", 0.5028, 0.0171, 0.4722], ["In", 0.7294, 0.23, 0.4572], ["In", 0.4831, 0.4708, 0.4544], ["In", 0.8027, 0.7982, 0.4714], ["As", 0.1172, 0.3785, 0.4148], ["As", 0.3805, 0.1267, 0.4185], ["As", 0.1306, 0.8778, 0.4208], ["As", 0.3815, 0.6235, 0.4125], ["As", 0.6259, 0.3661, 0.4113], ["As", 0.8906, 0.1186, 0.423], ["As", 0.6324, 0.8817, 0.4265], ["As", 0.8801, 0.6368, 0.4223], ["In", 0.9954, 0.2464, 0.3711], ["In", 0.253, 0.9996, 0.3721], ["In", 0.0042, 0.755, 0.372], ["In", 0.2478, 0.4995, 0.3697], ["In", 0.4959, 0.2441, 0.3681], ["In", 0.7533, 0.0018, 0.3743], ["In", 0.5121, 0.7597, 0.3729], ["In", 0.7571, 0.508, 0.3723], ["As", 0.125, 0.125, 0.3248], ["As", 0.375, 0.375, 0.3248], ["As", 0.125, 0.625, 0.3248], ["As", 0.375, 0.875, 0.3248], ["As", 0.625, 0.125, 0.3248], ["As", 0.875, 0.375, 0.3248], ["As", 0.625, 0.625, 0.3248], ["As", 0.875, 0.875, 0.3248], ["In", 0.0, 0.0, 0.2784], ["In", 0.25, 0.25, 0.2784], ["In", 0.0, 0.5, 0.2784], ["In", 0.25, 0.75, 0.2784], ["In", 0.5, 0.0, 0.2784], ["In", 0.75, 0.25, 0.2784], ["In", 0.5, 0.5, 0.2784], ["In", 0.75, 0.75, 0.2784], ["As", 0.125, 0.375, 0.232], ["As", 0.375, 0.125, 0.232], ["As", 0.125, 0.875, 0.232], ["As", 0.375, 0.625, 0.232], ["As", 0.625, 0.375, 0.232], ["As", 0.875, 0.125, 0.232], ["As", 0.625, 0.875, 0.232], ["As", 0.875, 0.625, 0.232], ["In", 0.0, 0.25, 0.1856], ["In", 0.25, 0.0, 0.1856], ["In", 0.0, 0.75, 0.1856], ["In", 0.25, 0.5, 0.1856], ["In", 0.5, 0.25, 0.1856], ["In", 0.75, 0.0, 0.1856], ["In", 0.5, 0.75, 0.1856], ["In", 0.75, 0.5, 0.1856], ["As", 0.125, 0.125, 0.1392], ["As", 0.375, 0.375, 0.1392], ["As", 0.125, 0.625, 0.1392], ["As", 0.375, 0.875, 0.1392], ["As", 0.625, 0.125, 0.1392], ["As", 0.875, 0.375, 0.1392], ["As", 0.625, 0.625, 0.1392], ["As", 0.875, 0.875, 0.1392], ["In", 0.0062, 0.9943, 0.09], ["In", 0.2617, 0.2389, 0.0933], ["In", 0.9954, 0.5004, 0.0942], ["In", 0.2474, 0.7591, 0.0921], ["In", 0.495, 0.0053, 0.0912], ["In", 0.7544, 0.2482, 0.0901], ["In", 0.5077, 0.4957, 0.0907], ["In", 0.7538, 0.7479, 0.09], ["As", 0.1214, 0.3641, 0.0552], ["As", 0.3953, 0.1434, 0.0407], ["As", 0.1423, 0.8859, 0.0385], ["As", 0.3877, 0.6395, 0.0487], ["As", 0.6423, 0.3841, 0.0364], ["As", 0.8853, 0.1252, 0.0454], ["As", 0.6291, 0.8836, 0.0457], ["As", 0.8875, 0.6257, 0.0443], ["In", 0.0093, 0.2576, 0.9987], ["In", 0.2707, 0.0268, 0.9902], ["In", 0.0315, 0.7354, 0.9964], ["In", 0.2384, 0.5121, 0.0215], ["In", 0.5721, 0.2405, 0.9815], ["In", 0.7743, 0.9873, 0.9984], ["In", 0.4832, 0.7868, 0.0005], ["In", 0.7777, 0.5113, 0.9888], ["O", 0.39, 0.9861, 0.5183], ["O", 0.5785, 0.5589, 0.4906], ["O", 0.4146, 0.4197, 0.8231], ["O", 0.8462, 0.0369, 0.7428], ["O", 0.7796, 0.736, 0.7783], ["Sc", 0.0912, 0.7847, 0.54], ["O", 0.89, 0.8408, 0.8544], ["O", 0.1352, 0.5999, 0.9811], ["Ga", 0.7941, 0.075, 0.7932], ["O", 0.39, 0.6169, 0.7662], ["O", 0.4411, 0.3777, 0.7078], ["O", 0.1686, 0.1424, 0.4956], ["O", 0.933, 0.8872, 0.4982], ["O", 0.5326, 0.7729, 0.548], ["O", 0.3487, 0.5852, 0.6637], ["O", 0.9628, 0.1542, 0.948], ["Ga", 0.1884, 0.9396, 0.8847], ["O", 0.7699, 0.2894, 0.5153], ["Sc", 0.6852, 0.9569, 0.8863], ["O", 0.7096, 0.3879, 0.7198], ["O", 0.2442, 0.7081, 0.8109], ["Sc", 0.1809, 0.5058, 0.9328], ["Ga", 0.8997, 0.4004, 0.9218], ["O", 0.5621, 0.7713, 0.7858], ["Sc", 0.7094, 0.3674, 0.7818], ["Sc", 0.278, 0.9995, 0.7314], ["O", 0.9466, 0.8836, 0.6853], ["O", 0.9479, 0.064, 0.813], ["O", 0.3434, 0.3924, 0.4834], ["Ga", 0.1853, 0.1417, 0.8207], ["O", 0.6026, 0.4176, 0.6484], ["O", 0.5732, 0.6047, 0.6072], ["Sc", 0.2453, 0.0535, 0.5453], ["Ga", 0.5061, 0.2956, 0.8209], ["O", 0.232, 0.4314, 0.7274], ["O", 0.5293, 0.0124, 0.9022], ["O", 0.5933, 0.2805, 0.916], ["Ga", 0.2809, 0.371, 0.844], ["O", 0.9757, 0.6237, 0.8445], ["Ga", 0.9925, 0.7494, 0.8783], ["O", 0.3615, 0.415, 0.6161], ["Ga", 0.2891, 0.7157, 0.867], ["O", 0.96, 0.7309, 0.9323], ["Ga", 0.7179, 0.3862, 0.555], ["O", 0.1263, 0.8078, 0.8624], ["Sc", 0.9468, 0.399, 0.6264], ["O", 0.4133, 0.1992, 0.9475], ["O", 0.8515, 0.4864, 0.7641], ["Sc", 0.0206, 0.0582, 0.751], ["O", 0.1373, 0.8214, 0.6537], ["Ga", 0.4349, 0.8981, 0.9207], ["Ga", 0.3176, 0.4252, 0.674], ["O", 0.3759, 0.5768, 0.5477], ["O", 0.8081, 0.4508, 0.6537], ["O", 0.7404, 0.5341, 0.5625], ["Sc", 0.6485, 0.7073, 0.7376], ["O", 0.4329, 0.689, 0.8452], ["O", 0.8149, 0.0688, 0.881], ["Ga", 0.291, 0.2912, 0.9459], ["O", 0.2563, 0.1736, 0.5887], ["O", 0.4439, 0.1907, 0.8503], ["Sc", 0.0665, 0.7772, 0.7116], ["O", 0.133, 0.6607, 0.5829], ["O", 0.1013, 0.966, 0.5367], ["Sc", 0.9437, 0.2806, 0.5441], ["O", 0.3029, 0.9495, 0.5919], ["Ga", 0.4094, 0.7572, 0.7946], ["O", 0.0438, 0.992, 0.8972], ["O", 0.8563, 0.2799, 0.8918], ["O", 0.6474, 0.861, 0.7117], ["O", 0.7277, 0.6651, 0.9534], ["Sc", 0.7207, 0.5772, 0.6284], ["O", 0.8995, 0.1198, 0.5334], ["O", 0.5879, 0.8232, 0.6288], ["O", 0.6997, 0.1639, 0.6008], ["O", 0.9698, 0.385, 0.8256], ["O", 0.2016, 0.9945, 0.8297], ["Sc", 0.3557, 0.69, 0.7125], ["O", 0.9477, 0.0449, 0.6147], ["O", 0.1247, 0.9279, 0.7406], ["Ga", 0.5926, 0.1234, 0.64], ["O", 0.3792, 0.1516, 0.726], ["O", 0.7067, 0.9721, 0.8178], ["O", 0.7528, 0.7394, 0.527], ["O", 0.7106, 0.1315, 0.9623], ["O", 0.1946, 0.4553, 0.5606], ["Ga", 0.8246, 0.7816, 0.9526], ["O", 0.7548, 0.9602, 0.5608], ["Ga", 0.7119, 0.3229, 0.6686], ["Ga", 0.8236, 0.1614, 0.9268], ["O", 0.9607, 0.5442, 0.5989], ["Sc", 0.7332, 0.1166, 0.5418], ["Sc", 0.9292, 0.2306, 0.8402], ["O", 0.1779, 0.1218, 0.7599], ["O", 0.5691, 0.3924, 0.5611], ["O", 0.0277, 0.1131, 0.6924], ["O", 0.2589, 0.268, 0.6678], ["Ga", 0.0507, 0.4933, 0.8521], ["Sc", 0.6188, 0.6832, 0.9076], ["Sc", 0.2249, 0.5661, 0.7765], ["Sc", 0.4797, 0.6983, 0.6384], ["O", 0.6084, 0.5263, 0.77], ["O", 0.2422, 0.0067, 0.6703], ["O", 0.5668, 0.2709, 0.7705], ["O", 0.6622, 0.7978, 0.867], ["Ga", 0.5415, 0.8989, 0.6737], ["O", 0.1692, 0.4707, 0.644], ["O", 0.391, 0.915, 0.9735], ["Sc", 0.5641, 0.4912, 0.711], ["O", 0.8387, 0.3364, 0.5853], ["Sc", 0.1618, 0.8433, 0.7981], ["Sc", 0.1052, 0.5244, 0.6977], ["O", 0.4771, 0.2142, 0.6207], ["O", 0.2926, 0.4265, 0.9702], ["Sc", 0.3371, 0.1292, 0.6403], ["O", 0.2592, 0.266, 0.8039], ["Ga", 0.9639, 0.2475, 0.7001], ["O", 0.0276, 0.764, 0.7723], ["Ga", 0.8232, 0.497, 0.7082], ["Ga", 0.0589, 0.5321, 0.555], ["Ga", 0.4922, 0.1649, 0.9007], ["O", 0.1948, 0.663, 0.7228], ["O", 0.9928, 0.8308, 0.5856], ["O", 0.1747, 0.5822, 0.4869], ["O", 0.9974, 0.6452, 0.682], ["Ga", 0.9836, 0.4035, 0.7701], ["O", 0.2327, 0.612, 0.8973], ["O", 0.7306, 0.6108, 0.6952], ["Sc", 0.5448, 0.5942, 0.5448], ["O", 0.6197, 0.2068, 0.6869], ["O", 0.5061, 0.7681, 0.9363], ["Sc", 0.2562, 0.2623, 0.7372], ["O", 0.2259, 0.0395, 0.9268], ["Sc", 0.5118, 0.5519, 0.8213], ["O", 0.3302, 0.862, 0.7643], ["O", 0.9072, 0.3859, 0.9767], ["O", 0.3964, 0.8287, 0.6784], ["O", 0.9828, 0.4003, 0.6932], ["Sc", 0.2045, 0.326, 0.6064], ["Ga", 0.844, 0.6421, 0.5537], ["Ga", 0.6463, 0.4085, 0.8923], ["O", 0.744, 0.9045, 0.9381], ["Ga", 0.2802, 0.4983, 0.5159], ["O", 0.5239, 0.6529, 0.6995], ["O", 0.2564, 0.3586, 0.8971], ["Ga", 0.823, 0.1127, 0.6311], ["O", 0.7275, 0.0215, 0.6581], ["Sc", 0.9998, 0.7033, 0.6232], ["Sc", 0.0545, 0.9789, 0.6553], ["O", 0.5781, 0.5428, 0.8802], ["O", 0.8463, 0.2381, 0.6636], ["O", 0.8092, 0.7075, 0.606], ["O", 0.7933, 0.2254, 0.8004], ["O", 0.3426, 0.7411, 0.606], ["O", 0.184, 0.4793, 0.827], ["O", 0.9974, 0.4236, 0.5177], ["Sc", 0.924, 0.6513, 0.7873], ["Sc", 0.2764, 0.5786, 0.6027], ["O", 0.0306, 0.4606, 0.9057], ["O", 0.2507, 0.7895, 0.5181], ["O", 0.9779, 0.6469, 0.5253], ["O", 0.3231, 0.8582, 0.8862], ["O", 0.4852, 0.0286, 0.6571], ["O", 0.6366, 0.1124, 0.4923], ["Ga", 0.5027, 0.3612, 0.6095], ["Ga", 0.0955, 0.1306, 0.9186], ["Sc", 0.3808, 0.8357, 0.552], ["Ga", 0.6917, 0.8202, 0.8127], ["Sc", 0.9278, 0.9645, 0.5579], ["Ga", 0.9321, 0.9808, 0.8618], ["O", 0.6347, 0.3726, 0.837], ["O", 0.9949, 0.2576, 0.7552], ["O", 0.8838, 0.8478, 0.9972], ["O", 0.0463, 0.3004, 0.5935], ["O", 0.0892, 0.1909, 0.862], ["Ga", 0.5033, 0.2388, 0.7209], ["O", 0.0554, 0.5342, 0.762], ["Sc", 0.6779, 0.8184, 0.5757], ["O", 0.1586, 0.2242, 0.9597], ["Ga", 0.2805, 0.8656, 0.6388], ["Sc", 0.7941, 0.9339, 0.7009], ["O", 0.7609, 0.4629, 0.9229]]}, "structure_after_r2scan": {"lattice_angstrom": [[12.219, 0.0, 0.0], [0.0, 12.219, 0.0], [0.0, 0.0, 32.92]], "sites_fractional": [["In", 0.0323, 0.0118, 0.4769], ["In", 0.2387, 0.2504, 0.4593], ["In", 0.0069, 0.5103, 0.4653], ["In", 0.235, 0.7207, 0.4622], ["In", 0.4888, 0.0099, 0.4733], ["In", 0.7154, 0.2227, 0.4583], ["In", 0.4721, 0.4621, 0.4578], ["In", 0.7925, 0.7915, 0.4727], ["As", 0.1118, 0.3744, 0.4153], ["As", 0.3741, 0.1233, 0.4188], ["As", 0.124, 0.8733, 0.4214], ["As", 0.3755, 0.6202, 0.4161], ["As", 0.6173, 0.3641, 0.4128], ["As", 0.8824, 0.1166, 0.4246], ["As", 0.6253, 0.8788, 0.4274], ["As", 0.8719, 0.6332, 0.4226], ["In", 0.9908, 0.242, 0.3715], ["In", 0.248, 0.9955, 0.3725], ["In", 0.999, 0.7501, 0.3724], ["In", 0.2452, 0.497, 0.3708], ["In", 0.4924, 0.2409, 0.3684], ["In", 0.7491, 0.998, 0.3749], ["In", 0.5069, 0.7543, 0.374], ["In", 0.7516, 0.503, 0.3727], ["As", 0.125, 0.125, 0.3248], ["As", 0.375, 0.375, 0.3248], ["As", 0.125, 0.625, 0.3248], ["As", 0.375, 0.875, 0.3248], ["As", 0.625, 0.125, 0.3248], ["As", 0.875, 0.375, 0.3248], ["As", 0.625, 0.625, 0.3248], ["As", 0.875, 0.875, 0.3248], ["In", 0.0, 0.0, 0.2784], ["In", 0.25, 0.25, 0.2784], ["In", 0.0, 0.5, 0.2784], ["In", 0.25, 0.75, 0.2784], ["In", 0.5, 0.0, 0.2784], ["In", 0.75, 0.25, 0.2784], ["In", 0.5, 0.5, 0.2784], ["In", 0.75, 0.75, 0.2784], ["As", 0.125, 0.375, 0.232], ["As", 0.375, 0.125, 0.232], ["As", 0.125, 0.875, 0.232], ["As", 0.375, 0.625, 0.232], ["As", 0.625, 0.375, 0.232], ["As", 0.875, 0.125, 0.232], ["As", 0.625, 0.875, 0.232], ["As", 0.875, 0.625, 0.232], ["In", 0.0, 0.25, 0.1856], ["In", 0.25, 0.0, 0.1856], ["In", 0.0, 0.75, 0.1856], ["In", 0.25, 0.5, 0.1856], ["In", 0.5, 0.25, 0.1856], ["In", 0.75, 0.0, 0.1856], ["In", 0.5, 0.75, 0.1856], ["In", 0.75, 0.5, 0.1856], ["As", 0.125, 0.125, 0.1392], ["As", 0.375, 0.375, 0.1392], ["As", 0.125, 0.625, 0.1392], ["As", 0.375, 0.875, 0.1392], ["As", 0.625, 0.125, 0.1392], ["As", 0.875, 0.375, 0.1392], ["As", 0.625, 0.625, 0.1392], ["As", 0.875, 0.875, 0.1392], ["In", 0.004, 0.9958, 0.0899], ["In", 0.2588, 0.2424, 0.0927], ["In", 0.9937, 0.5017, 0.0941], ["In", 0.2455, 0.7611, 0.0913], ["In", 0.4929, 0.0063, 0.0914], ["In", 0.75, 0.2521, 0.09], ["In", 0.5041, 0.4977, 0.0908], ["In", 0.7514, 0.7493, 0.0902], ["As", 0.1145, 0.3627, 0.0545], ["As", 0.3922, 0.1426, 0.0404], ["As", 0.1367, 0.8877, 0.038], ["As", 0.3832, 0.639, 0.0478], ["As", 0.6317, 0.3835, 0.0371], ["As", 0.8783, 0.125, 0.0462], ["As", 0.6223, 0.8815, 0.0463], ["As", 0.8808, 0.6251, 0.045], ["In", 0.995, 0.2601, 0.9986], ["In", 0.2633, 0.0313, 0.9891], ["In", 0.0208, 0.7364, 0.9969], ["In", 0.2314, 0.5125, 0.0214], ["In", 0.5561, 0.237, 0.9833], ["In", 0.7641, 0.9878, 0.9995], ["In", 0.4753, 0.7891, 0.0001], ["In", 0.7632, 0.5134, 0.9907], ["O", 0.3777, 0.978, 0.5202], ["O", 0.5716, 0.5386, 0.496], ["O", 0.394, 0.4204, 0.8251], ["O", 0.8218, 0.0296, 0.7444], ["O", 0.7548, 0.7283, 0.7803], ["Sc", 0.0679, 0.7826, 0.5396], ["O", 0.869, 0.8398, 0.8585], ["O", 0.1216, 0.5975, 0.9832], ["Ga", 0.7716, 0.0688, 0.7947], ["O", 0.3638, 0.6127, 0.7666], ["O", 0.4075, 0.3642, 0.7113], ["O", 0.1602, 0.1334, 0.4953], ["O", 0.9241, 0.8774, 0.5003], ["O", 0.5126, 0.7617, 0.5519], ["O", 0.3237, 0.575, 0.664], ["O", 0.9444, 0.1569, 0.9483], ["Ga", 0.1697, 0.9407, 0.8853], ["O", 0.7483, 0.2855, 0.5164], ["Sc", 0.6695, 0.9508, 0.8871], ["O", 0.6847, 0.3816, 0.7209], ["O", 0.2149, 0.7037, 0.8112], ["Sc", 0.1596, 0.5035, 0.9337], ["Ga", 0.8772, 0.3997, 0.9226], ["O", 0.5371, 0.7569, 0.7883], ["Sc", 0.687, 0.3608, 0.7828], ["Sc", 0.2548, 0.9969, 0.733], ["O", 0.9245, 0.8817, 0.6874], ["O", 0.9252, 0.0603, 0.8143], ["O", 0.3303, 0.3847, 0.4864], ["Ga", 0.1636, 0.141, 0.8205], ["O", 0.5687, 0.4048, 0.6526], ["O", 0.5525, 0.5935, 0.6107], ["Sc", 0.2295, 0.0477, 0.5452], ["Ga", 0.4834, 0.2953, 0.8222], ["O", 0.2037, 0.4258, 0.7278], ["O", 0.5134, 0.0097, 0.9027], ["O", 0.5733, 0.2794, 0.9183], ["Ga", 0.2591, 0.3699, 0.844], ["O", 0.9538, 0.6216, 0.8454], ["Ga", 0.9737, 0.7458, 0.8794], ["O", 0.3356, 0.4045, 0.6168], ["Ga", 0.2596, 0.7145, 0.8672], ["O", 0.9448, 0.7272, 0.9339], ["Ga", 0.6946, 0.3848, 0.5549], ["O", 0.1051, 0.8091, 0.8632], ["Sc", 0.919, 0.394, 0.6265], ["O", 0.3926, 0.1953, 0.9486], ["O", 0.8248, 0.4801, 0.7657], ["Sc", 0.9961, 0.0549, 0.7517], ["O", 0.1152, 0.8184, 0.6551], ["Ga", 0.4186, 0.8941, 0.9201], ["Ga", 0.2885, 0.4147, 0.6739], ["O", 0.3558, 0.5693, 0.5498], ["O", 0.7772, 0.4432, 0.6535], ["O", 0.7181, 0.5316, 0.5647], ["Sc", 0.6247, 0.691, 0.7394], ["O", 0.402, 0.6845, 0.8459], ["O", 0.7961, 0.0667, 0.8824], ["Ga", 0.2741, 0.2918, 0.9454], ["O", 0.2331, 0.1674, 0.5883], ["O", 0.4224, 0.1915, 0.8525], ["Sc", 0.0431, 0.7737, 0.712], ["O", 0.1114, 0.6543, 0.5838], ["O", 0.0839, 0.964, 0.5384], ["Sc", 0.9195, 0.2779, 0.5445], ["O", 0.2878, 0.9485, 0.5948], ["Ga", 0.3826, 0.7528, 0.7951], ["O", 0.0256, 0.992, 0.8994], ["O", 0.8326, 0.2797, 0.8928], ["O", 0.623, 0.8499, 0.7146], ["O", 0.7127, 0.6663, 0.9571], ["Sc", 0.7019, 0.5786, 0.6309], ["O", 0.8783, 0.1164, 0.5353], ["O", 0.5691, 0.8145, 0.6311], ["O", 0.6765, 0.1559, 0.6031], ["O", 0.9456, 0.3827, 0.8273], ["O", 0.1793, 0.9941, 0.8303], ["Sc", 0.3317, 0.6793, 0.7119], ["O", 0.9238, 0.0393, 0.6166], ["O", 0.1007, 0.926, 0.742], ["Ga", 0.569, 0.1139, 0.642], ["O", 0.3569, 0.1413, 0.7301], ["O", 0.6848, 0.9651, 0.8192], ["O", 0.7344, 0.7373, 0.5277], ["O", 0.6964, 0.1326, 0.9653], ["O", 0.172, 0.4487, 0.5615], ["Ga", 0.8114, 0.7818, 0.9543], ["O", 0.7357, 0.9557, 0.5621], ["Ga", 0.6846, 0.315, 0.6698], ["Ga", 0.8043, 0.1606, 0.9276], ["O", 0.9372, 0.539, 0.5993], ["Sc", 0.7128, 0.113, 0.5436], ["Sc", 0.9058, 0.2274, 0.8413], ["O", 0.1524, 0.1216, 0.7607], ["O", 0.5468, 0.3884, 0.564], ["O", 0.0022, 0.1108, 0.6938], ["O", 0.2349, 0.2577, 0.6687], ["Ga", 0.0284, 0.4909, 0.8535], ["Sc", 0.6061, 0.6775, 0.9096], ["Sc", 0.1986, 0.5635, 0.7769], ["Sc", 0.4582, 0.6915, 0.6389], ["O", 0.583, 0.523, 0.7699], ["O", 0.2193, 0.0018, 0.6721], ["O", 0.5421, 0.2699, 0.7716], ["O", 0.6422, 0.7919, 0.8682], ["Ga", 0.5206, 0.8902, 0.6759], ["O", 0.1436, 0.4611, 0.6453], ["O", 0.3813, 0.9161, 0.9737], ["Sc", 0.5318, 0.4769, 0.7122], ["O", 0.8134, 0.3319, 0.5857], ["Sc", 0.1373, 0.8421, 0.7985], ["Sc", 0.0795, 0.5199, 0.6982], ["O", 0.4536, 0.2029, 0.6214], ["O", 0.2797, 0.4272, 0.9696], ["Sc", 0.3137, 0.1165, 0.6386], ["O", 0.2399, 0.2641, 0.8044], ["Ga", 0.9363, 0.2443, 0.7016], ["O", 0.0033, 0.76, 0.7729], ["Ga", 0.7997, 0.4871, 0.7087], ["Ga", 0.0372, 0.5284, 0.5554], ["Ga", 0.4735, 0.162, 0.9021], ["O", 0.1704, 0.6575, 0.7231], ["O", 0.9748, 0.8285, 0.5865], ["O", 0.1587, 0.5763, 0.4887], ["O", 0.9755, 0.6426, 0.6818], ["Ga", 0.9575, 0.4001, 0.7716], ["O", 0.1958, 0.6137, 0.8971], ["O", 0.7178, 0.6097, 0.6966], ["Sc", 0.5253, 0.582, 0.5484], ["O", 0.5948, 0.1972, 0.6891], ["O", 0.4923, 0.7658, 0.9363], ["Sc", 0.2377, 0.2592, 0.7373], ["O", 0.2099, 0.0415, 0.9267], ["Sc", 0.4895, 0.5544, 0.8219], ["O", 0.3045, 0.8599, 0.7666], ["O", 0.8893, 0.3872, 0.9777], ["O", 0.3747, 0.819, 0.6797], ["O", 0.9511, 0.399, 0.6945], ["Sc", 0.1789, 0.3176, 0.6065], ["Ga", 0.8223, 0.6371, 0.5543], ["Ga", 0.6257, 0.4067, 0.8931], ["O", 0.7283, 0.9026, 0.9398], ["Ga", 0.2616, 0.4898, 0.5175], ["O", 0.501, 0.639, 0.6998], ["O", 0.2356, 0.3596, 0.8973], ["Ga", 0.7988, 0.1048, 0.6333], ["O", 0.7041, 0.0129, 0.6606], ["Sc", 0.9794, 0.6989, 0.6229], ["Sc", 0.0321, 0.9761, 0.6568], ["O", 0.5584, 0.5419, 0.8806], ["O", 0.8196, 0.2317, 0.6653], ["O", 0.7895, 0.7061, 0.6066], ["O", 0.768, 0.219, 0.8024], ["O", 0.3193, 0.7359, 0.6074], ["O", 0.1595, 0.4753, 0.8271], ["O", 0.9768, 0.4199, 0.5182], ["Sc", 0.9009, 0.6465, 0.7879], ["Sc", 0.2533, 0.5719, 0.6033], ["O", 0.0092, 0.4578, 0.907], ["O", 0.2311, 0.7856, 0.5205], ["O", 0.9563, 0.6438, 0.5266], ["O", 0.3013, 0.8549, 0.8881], ["O", 0.4625, 0.0193, 0.6597], ["O", 0.6205, 0.1073, 0.4932], ["Ga", 0.4768, 0.3508, 0.611], ["Ga", 0.0773, 0.1318, 0.919], ["Sc", 0.3629, 0.8299, 0.5542], ["Ga", 0.6655, 0.8137, 0.8133], ["Sc", 0.909, 0.9621, 0.5589], ["Ga", 0.9147, 0.9791, 0.8636], ["O", 0.614, 0.3689, 0.8383], ["O", 0.9643, 0.2544, 0.7567], ["O", 0.8738, 0.8493, 0.9983], ["O", 0.0198, 0.2952, 0.5947], ["O", 0.0669, 0.1894, 0.8621], ["Ga", 0.4789, 0.2277, 0.7229], ["O", 0.0288, 0.5307, 0.7626], ["Sc", 0.6596, 0.8134, 0.5769], ["O", 0.1418, 0.2256, 0.9601], ["Ga", 0.2589, 0.8601, 0.6403], ["Sc", 0.7695, 0.9239, 0.7032], ["O", 0.7392, 0.4647, 0.9238]]}, "definitions": "The barrier for holes is the channel's valence edge less the insulator's, and that for electrons is the insulator's conduction edge less the channel's. By our own rule, the glass's valence edge passes over one filled level for every 20 anions, which in oxides usually puts it 0.2 to 0.7 eV under the highest, and with nitrogen can put it further. Its conduction edge passes over up to as many empty levels that are spread over fewer than ten atoms.", "run_times": ["r²SCAN and HSE06 on the channel's crystal in our DFT code (8 atoms): 52 s on 16 vCPUs (AMD EPYC).", "melt, quench and vibrations of the glass with PET-MAD, 6 runs (115 atoms): 1,742 to 2,979 s each on 4 vCPUs (AMD EPYC, Intel Xeon).", "r²SCAN relaxation of the glass in our DFT code, 6 runs (115 atoms): 110 to 466 s each on 16 vCPUs (AMD EPYC, Intel Xeon).", "levels of the glass in our DFT code, once with HSE06 and twice with dielectric-dependent PBE0, 6 runs (115 atoms): 327 to 579 s each on 16 vCPUs (AMD EPYC).", "melt and quench of the insulator on the channel with PET-MAD, 10 runs (270 atoms): 795 to 1,734 s each on 16 vCPUs (AMD EPYC, Intel Xeon).", "r²SCAN relaxation of the stack in our DFT code, 10 runs (270 atoms): 288 to 1,091 s each on 16 vCPUs (AMD EPYC, Intel Xeon)."]}